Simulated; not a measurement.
{"formula": "TlGe3TaO9", "space_group": "P-6c2", "property": "band gap", "method": {"name": "HSE06, without phonons or spin–orbit coupling, but for the values that name the coupling", "program": "dft"}, "notes": ["The change that spin–orbit coupling makes to the gap is from HSE06 made self-consistent with it."], "structure": {"cell": {"a": 7.047, "c": 10.196}, "sites": [["Tl", "2a", 0, 0, 0], ["Ge", "6k", 0.4511, 0.0445, 0.25], ["Ta", "2c", "1/3", "2/3", 0], ["O", "6k", 0.4032, 0.2666, 0.25], ["O", "12l", 0.1063, 0.4333, 0.1102]], "relaxed_in": "r²SCAN", "starting_structure": "a measured one from the Crystallography Open Database"}, "values": {"band_gap_eV": 5.34, "gap_type": "indirect, but nearly direct", "valence_top_at": "K", "conduction_bottom_at": "Γ", "least_direct_gap_eV": 5.36, "least_direct_gap_at": "M", "band_gap_with_spin_orbit_eV": 5.25, "least_direct_gap_with_spin_orbit_eV": 5.28}, "ground_state": {"method": "r²SCAN", "program": "dft", "energy_above_hull_meV_per_atom": 15, "band_gap_eV": 4.4, "band_gap_with_spin_orbit_eV": 4.32, "magnetic_order": "none"}, "notes_on_the_results": {"on_the_method": {"known_error": "In our tests on 35 oxides of early transition metals to which it gave over 4 eV, HSE06's gap was always wider than the measured one, mostly an edge of absorption, by 1.0 eV on average."}}, "run_times": {"this_property": ["HSE06 single point with band energies, 2 runs (28 atoms, 18 k-points): 30 s (bands at 1 k-point) and 32 s (bands at 2 k-points) on 16 vCPUs (AMD EPYC).", "HSE06+SOC single point with band energies (28 atoms, 18 k-points, bands at 1 k-point): 1.8 min on 32 vCPUs (AMD EPYC).", "Together these used 74 vCPU-minutes."]}}